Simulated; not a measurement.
{"formula": "Ba7Sb4O", "space_group": "C2/m", "property": "band gap", "method": {"name": "HSE06, without phonons or spin–orbit coupling, but for the values that name the coupling", "program": "dft", "known_error": "In our tests on 150 semiconductors to which it gave 1 to 4 eV, HSE06 missed the measured gap by 0.3 eV on average, and was up to about 1 eV too narrow in ionic ones."}, "notes": ["HSE06's band edges were sought on its k-mesh, at points where the ground state's bands lie at or near their edges, and where its own levels pointed to a narrower gap. So a place that symmetry doesn't fix is usually taken from those bands, and is only rough.", "The change that spin–orbit coupling makes to the gap is from HSE06 made self-consistent with it.", "Coordinates of k are in the reciprocal axes of the conventional cell."], "structure": {"cell": {"a": 18.026, "b": 5.741, "c": 12.32, "beta": 127.79}, "sites": [["Ba", "2a", 0, 0, 0], ["Ba", "4i", 0.1411, 0, 0.5372], ["Ba", "4i", 0.2906, 0, 0.1388], ["Ba", "4i", 0.4304, 0, 0.7596], ["Sb", "4i", 0.0808, 0, 0.7863], ["Sb", "4i", 0.2219, 0, 0.3361], ["O", "2b", 0, 0.5, 0]], "relaxed_in": "r²SCAN+rVV10", "starting_structure": "a calculated one from the Alexandria database"}, "values": {"band_gap_eV": 1.54, "gap_type": "indirect", "valence_top_at": "near k = (0.2, 0.2, −0.2)", "conduction_bottom_at": "near k = (1, 0.2, 0)", "least_direct_gap_eV": 1.72, "least_direct_gap_at": "Γ", "band_gap_with_spin_orbit_eV": 1.5, "least_direct_gap_with_spin_orbit_eV": 1.66}, "ground_state": {"method": "r²SCAN+rVV10", "program": "dft", "energy_above_hull_meV_per_atom": 106, "band_gap_eV": 1.21, "band_gap_with_spin_orbit_eV": 1.17, "magnetic_order": "none"}, "run_times": {"this_property": ["HSE06 single point with band energies (12 atoms, 36 k-points, bands at 6 k-points): 24 s on 32 vCPUs (AMD EPYC).", "HSE06 single point with band energies (12 atoms, 12 k-points, bands at 2 k-points): 20 s on 16 vCPUs (AMD EPYC).", "HSE06+SOC single point with band energies (12 atoms, 12 k-points, bands at 2 k-points): 65 s on 32 vCPUs (AMD EPYC).", "Together these used 53 vCPU-minutes."]}}